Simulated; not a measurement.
{"formula": "Sr3Ga2Sb4", "space_group": "C2/c", "property": "band gap under pressure", "method": {"name": "r²SCAN+rVV10, from cells of slightly less and more volume with the shape and atoms relaxed, at 0 K", "program": "dft", "known_error": "In our tests of r²SCAN on nine mostly stiff crystals without moments, the gap's dE/d ln V was on average 1.0 eV from the measured one and its dE/dP 7 meV per GPa, though a soft crystal's error per GPa can be many times that."}, "notes": ["The slopes leave out spin–orbit coupling, which can change them."], "caution": "Some of these results are doubtful; see the notes after them.", "values": {"gap_slope_with_pressure_meV_per_GPa": -24.5, "gap_slope_with_log_volume_eV": 0.93, "least_direct_gap_slope_with_log_volume_eV": 0.22, "hydrostatic_bulk_modulus_GPa": 38.2}, "structure": {"cell": {"a": 14.378, "b": 11.261, "c": 7.182, "beta": 91.87}, "sites": [["Sr", "4e", 0, 0.103, 0.25], ["Sr", "8f", 0.1221, 0.3758, 0.9815], ["Ga", "8f", 0.204, 0.1182, 0.5832], ["Sb", "8f", 0.1161, 0.3259, 0.4834], ["Sb", "8f", 0.1536, 0.0887, 0.9312]], "relaxed_in": "r²SCAN+rVV10", "starting_structure": "a calculated one from the Alexandria database"}, "ground_state": {"method": "r²SCAN+rVV10", "program": "dft", "energy_above_hull_meV_per_atom": 37, "band_gap_eV": 0.3, "band_gap_with_spin_orbit_eV": 0.21, "magnetic_order": "none"}, "notes_on_the_results": {"notes": ["With 1% less and more volume (steps of 0.01 in ln V), and the shape and atoms relaxed, the pressure changes by +0.39 and −0.37 GPa, which is a bulk modulus of 38.2 GPa. Each 1% of volume changes a by 0.32%, b by 0.25% and c by 0.43%, and the angles too.", "The r²SCAN+rVV10 gap changes by −9 meV when squeezed and by +9 meV when stretched, so dE/d ln V is 0.93 eV and dE/dP is −24.5 meV per GPa.", "The least direct gap changes by −2 meV when squeezed and by +2 meV when stretched, so its dE/d ln V is 0.22 eV and its dE/dP is −5.8 meV per GPa.", "A slope of under 1 eV in the volume is within the method's error, so even its sign is unsure.", "The remaining notes are on the crystal's structure and ground state.", "In r²SCAN+rVV10, a gap as narrow as this crystal's is often half the real one, or less."]}, "run_times": {"this_property": ["r²SCAN+rVV10 relaxation in a fixed cell, 7 runs (18 atoms, 64 k-points): from 20 s (1 step) to 54 s (4 steps) on 16 vCPUs (AMD EPYC), summing to 3.7 min.", "r²SCAN+rVV10 single point with band energies, 3 runs (18 atoms, 48 k-points, bands at 77 k-points): 27 to 30 s each on 16 vCPUs (AMD EPYC), summing to 86 s.", "Together these used 82 vCPU-minutes."]}}